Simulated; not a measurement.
{"formula": "MgGeSb2", "space_group": "I-42d", "property": "second-order optical susceptibility", "method": {"name": "r²SCAN perturbation theory to third order, for the electrons at low frequency with the ions held, on the structure from r²SCAN+rVV10", "program": "The DFT code, with our own scripts for the figures over directions", "known_error": "In our tests on CdTe, ZnGeP₂, GaAs and ZnO, whose gaps in r²SCAN are under 1.5 eV, the largest entries were 1.2, 1.2, 1.35 and 3.2 times those measured with infrared light (ZnO's by Zu et al., arXiv:2304.14532), and a smaller entry was far rougher."}, "notes": ["The response has local fields but no excitons, and keeps r²SCAN's own gap, which is about 0.8 eV on its k-mesh, though a mesh can miss the band edges.", "d is half of χ⁽²⁾, in Voigt's notation with x, y and z along a, b and c. Symmetry, and Kleinman's at low frequency, gives the entries that aren't listed, and all change sign in the inverted crystal.", "A powder's d is Kurtz and Perry's root mean square over orientations, which ignores phase matching. The largest d is a size, without its sign.", "The values leave out spin–orbit coupling.", "The remaining notes are on the crystal's structure and ground state.", "Without spin–orbit coupling, a narrow gap in r²SCAN+rVV10 of a compound of Sb, Te, Hg or Tl can be too wide as well as too narrow.", "With spin–orbit coupling a gap in r²SCAN+rVV10 is usually too narrow, so it needn't be nearer the real one than the gap without."], "values": {"powder_d_pm_per_V": 302, "largest_d_with_pump_and_harmonic_polarised_alike_pm_per_V": 413, "light_polarised_for_that_d": "at θ = 55° from z and φ = 45° from x", "d_pm_per_V": {"d14": 357}, "refractive_indices_for_light_polarised": {"across c": 3.552, "along c": 3.716}, "miller_ratio_pm_per_V": 0.174}, "structure": {"cell": {"a": 6.41, "c": 12.089}, "sites": [["Mg", "4a", 0, 0, 0], ["Ge", "4b", 0, 0, 0.5], ["Sb", "8d", 0.2717, 0.25, 0.125]], "relaxed_in": "r²SCAN+rVV10", "starting_structure": "a calculated one from the Alexandria database"}, "ground_state": {"method": "r²SCAN+rVV10", "program": "dft", "energy_above_hull_meV_per_atom": 94, "magnetic_order": "none"}, "notes_on_the_results": {"notes": ["Miller's ratio is the powder's d over the cube of the mean linear susceptibility. The run bounds its own numerical error at 0.04 pm/V in an entry of d."]}, "run_times": {"this_property": ["r²SCAN DFPT Raman tensors and χ⁽²⁾ with their ground state (8 atoms, 4×4×4 k-mesh, 9×9×9 k-mesh for the density and further k-points of its own for the field's response): 18 min on 16 vCPUs (AMD EPYC)."]}}